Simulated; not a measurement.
{"material": "amorphous Ga₀.₈Sc₀.₂O₁.₅ on 4H-SiC", "family": "amorphous insulators on GaN and silicon carbide", "design": {"channel": "4H-SiC", "host": "Ga", "guest": "Sc", "share": 0.2, "nitrogen": 0}, "what": "one periodic stack of amorphous Ga₀.₈Sc₀.₂O₁.₅ and 4H-SiC(0001), with two interfaces", "formula": "Ga35Sc9C120H24O78Si120", "method": "Quenched from the melt with the learned potential PET-MAD, and partly relaxed in r²SCAN with the channel's inner planes held. The barriers use this stack's line-up, HSE06 edges for the channel, and dielectric-dependent PBE0 edges for the vibrating glass. The channel is two mirrored halves, whose backs are capped with hydrogen and face each other across a gap.", "check_against_measurements": {"summary": "Barriers for holes were compared with 18 photoemission values from three groups, mostly of simple oxides on GaN. A change of insulator within one group's values was 0.63 eV off, against 1.03 eV for predicting no change, but among the metal oxides alone it was hardly better than predicting no change. Barriers for electrons failed the same check (1.6 eV off, no better than no change), and oxynitrides, the interface's own dipole and the other properties are unchecked.", "properties": {"barrier for holes": {"bar": "missed, with an error in a change of 0.63 eV, where 0.5 was allowed and predicting no change gives 1.03", "least_change_taken_as_resolved": "0.65 eV"}}, "failed": {"barrier for electrons": "an error in a change of 1.63 eV, against a bar of 0.50 and 1.60 for predicting no change"}}, "known_limit": "Against 12 measured cases on GaN and SiC, ten of this method's conduction edges were within about 0.8 eV, as often high as low. MgO's was about 3 eV too low, and that of an oxide of Al and Ti 1.5 eV too high. So a change in the barrier for electrons between insulators was no better than predicting none.", "caveats": ["By our own rule, a cell is partly crystallised if its cations' strongest Bragg peak is over half a perfect crystal's. Glassy ones have 0.15 to 0.4 of it, and some lie between.", "The hybrid's gaps of these glasses can miss those of real films by about 2 eV either way. Silica's is 9.9 eV against a measured 8.9 (Afanas'ev and Stesmans, 2000), and MgO's barriers on GaN are 2.3 eV for holes and 0.1 for electrons, against a measured 1.2 and 2.8 (Supardan and colleagues, 2019)."], "quench_ps": 14.1, "partly_crystallised": false, "strongest_bragg_peak_of_the_cations": 0.251, "barriers_ev": {"electrons": -0.384, "holes": 2.395}, "r2scan_gap_at_one_k_point_ev": 1.51, "largest_force_left_ev_angstrom": 0.125, "structure_from_learned_potential": {"lattice_angstrom": [[9.228, 5.328, 0.0], [-9.228, 5.328, 0.0], [0.0, 0.0, 45.319]], "sites_fractional": [["Si", 0.0003, 0.5041, 0.6052], ["Si", 0.1688, 0.8368, 0.6055], ["Si", 0.0046, 0.0026, 0.6047], ["Si", 0.167, 0.3333, 0.6054], ["Si", 0.3387, 0.6697, 0.6058], ["Si", 0.3351, 0.1672, 0.6057], ["Si", 0.4972, 0.4965, 0.6057], ["Si", 0.6678, 0.8342, 0.605], ["Si", 0.5031, 0.001, 0.6055], ["Si", 0.6694, 0.3347, 0.6056], ["Si", 0.8352, 0.669, 0.6062], ["Si", 0.8356, 0.171, 0.6038], ["C", 0.1704, 0.6698, 0.5922], ["C", 0.3357, 0.0014, 0.5916], ["C", 0.1695, 0.1681, 0.5907], ["C", 0.334, 0.5012, 0.5915], ["C", 0.5026, 0.8348, 0.5907], ["C", 0.5009, 0.3335, 0.5918], ["C", 0.666, 0.6656, 0.5922], ["C", 0.8355, 0.0014, 0.5915], ["C", 0.6674, 0.1672, 0.5906], ["C", 0.8344, 0.5033, 0.5909], ["C", 0.0018, 0.8346, 0.5911], ["C", 0.0023, 0.3374, 0.5909], ["Si", 0.1673, 0.6672, 0.5498], ["Si", 0.3336, 0.0003, 0.5496], ["Si", 0.1672, 0.1668, 0.5493], ["Si", 0.3334, 0.5002, 0.5496], ["Si", 0.5004, 0.8335, 0.5493], ["Si", 0.5, 0.3334, 0.5497], ["Si", 0.6663, 0.666, 0.5498], ["Si", 0.8335, 0.0001, 0.5494], ["Si", 0.6665, 0.1667, 0.5493], ["Si", 0.8333, 0.5007, 0.5495], ["Si", 0.0004, 0.8334, 0.5495], ["Si", 0.0004, 0.3343, 0.5493], ["C", 0.1667, 0.5, 0.5354], ["C", 0.3333, 0.8333, 0.5354], ["C", 0.1667, 1.0, 0.5354], ["C", 0.3333, 0.3333, 0.5354], ["C", 0.5, 0.6667, 0.5354], ["C", 0.5, 0.1667, 0.5354], ["C", 0.6667, 0.5, 0.5354], ["C", 0.8333, 0.8333, 0.5354], ["C", 0.6667, 1.0, 0.5354], ["C", 0.8333, 0.3333, 0.5354], ["C", 0.0, 0.6667, 0.5354], ["C", 0.0, 0.1667, 0.5354], ["Si", 0.1667, 0.5, 0.4936], ["Si", 0.3333, 0.8333, 0.4936], ["Si", 0.1667, 1.0, 0.4936], ["Si", 0.3333, 0.3333, 0.4936], ["Si", 0.5, 0.6667, 0.4936], ["Si", 0.5, 0.1667, 0.4936], ["Si", 0.6667, 0.5, 0.4936], ["Si", 0.8333, 0.8333, 0.4936], ["Si", 0.6667, 1.0, 0.4936], ["Si", 0.8333, 0.3333, 0.4936], ["Si", 0.0, 0.6667, 0.4936], ["Si", 0.0, 0.1667, 0.4936], ["C", 0.1667, 0.6667, 0.4797], ["C", 0.3333, 0.0, 0.4797], ["C", 0.1667, 0.1667, 0.4797], ["C", 0.3333, 0.5, 0.4797], ["C", 0.5, 0.8333, 0.4797], ["C", 0.5, 0.3333, 0.4797], ["C", 0.6667, 0.6667, 0.4797], ["C", 0.8333, 0.0, 0.4797], ["C", 0.6667, 0.1667, 0.4797], ["C", 0.8333, 0.5, 0.4797], ["C", 0.0, 0.8333, 0.4797], ["C", 0.0, 0.3333, 0.4797], ["Si", 0.1667, 0.6667, 0.438], ["Si", 0.3333, 0.0, 0.438], ["Si", 0.1667, 0.1667, 0.438], ["Si", 0.3333, 0.5, 0.438], ["Si", 0.5, 0.8333, 0.438], ["Si", 0.5, 0.3333, 0.438], ["Si", 0.6667, 0.6667, 0.438], ["Si", 0.8333, 0.0, 0.438], ["Si", 0.6667, 0.1667, 0.438], ["Si", 0.8333, 0.5, 0.438], ["Si", 0.0, 0.8333, 0.438], ["Si", 0.0, 0.3333, 0.438], ["C", 1.0, 0.5, 0.4243], ["C", 0.1667, 0.8333, 0.4243], ["C", 0.0, 0.0, 0.4243], ["C", 0.1667, 0.3333, 0.4243], ["C", 0.3333, 0.6667, 0.4243], ["C", 0.3333, 0.1667, 0.4243], ["C", 0.5, 0.5, 0.4243], ["C", 0.6667, 0.8333, 0.4243], ["C", 0.5, 1.0, 0.4243], ["C", 0.6667, 0.3333, 0.4243], ["C", 0.8333, 0.6667, 0.4243], ["C", 0.8333, 0.1667, 0.4243], ["Si", 1.0, 0.5, 0.3825], ["Si", 0.1667, 0.8333, 0.3825], ["Si", 0.0, 0.0, 0.3825], ["Si", 0.1667, 0.3333, 0.3825], ["Si", 0.3333, 0.6667, 0.3825], ["Si", 0.3333, 0.1667, 0.3825], ["Si", 0.5, 0.5, 0.3825], ["Si", 0.6667, 0.8333, 0.3825], ["Si", 0.5, 1.0, 0.3825], ["Si", 0.6667, 0.3333, 0.3825], ["Si", 0.8333, 0.6667, 0.3825], ["Si", 0.8333, 0.1667, 0.3825], ["C", 0.1667, 0.6667, 0.3685], ["C", 0.3333, 0.0, 0.3685], ["C", 0.1667, 0.1667, 0.3685], ["C", 0.3333, 0.5, 0.3685], ["C", 0.5, 0.8333, 0.3685], ["C", 0.5, 0.3333, 0.3685], ["C", 0.6667, 0.6667, 0.3685], ["C", 0.8333, 0.0, 0.3685], ["C", 0.6667, 0.1667, 0.3685], ["C", 0.8333, 0.5, 0.3685], ["C", 0.0, 0.8333, 0.3685], ["C", 0.0, 0.3333, 0.3685], ["H", 0.1667, 0.6667, 0.3449], ["H", 0.3333, 0.0, 0.3449], ["H", 0.1667, 0.1667, 0.3449], ["H", 0.3333, 0.5, 0.3449], ["H", 0.5, 0.8333, 0.3449], ["H", 0.5, 0.3333, 0.3449], ["H", 0.6667, 0.6667, 0.3449], ["H", 0.8333, 0.0, 0.3449], ["H", 0.6667, 0.1667, 0.3449], ["H", 0.8333, 0.5, 0.3449], ["H", 0.0, 0.8333, 0.3449], ["H", 0.0, 0.3333, 0.3449], ["Si", 0.9991, 0.4992, 0.001], ["Si", 0.1716, 0.8383, 0.0011], ["Si", 0.0008, 0.0016, 0.9999], ["Si", 0.1679, 0.3394, 0.0024], ["Si", 0.3354, 0.6741, 0.0001], ["Si", 0.3364, 0.1731, 0.999], ["Si", 0.4981, 0.506, 0.9987], ["Si", 0.6669, 0.8383, 0.9993], ["Si", 0.5033, 0.0045, 0.0009], ["Si", 0.6661, 0.337, 0.0004], ["Si", 0.8395, 0.6703, 0.9997], ["Si", 0.8345, 0.1682, 0.0009], ["C", 0.1662, 0.6684, 0.0137], ["C", 0.3366, 0.0058, 0.0137], ["C", 0.1683, 0.1696, 0.0134], ["C", 0.3353, 0.5066, 0.0144], ["C", 0.5018, 0.8377, 0.0147], ["C", 0.5009, 0.3393, 0.0133], ["C", 0.6699, 0.6703, 0.0119], ["C", 0.8344, 0.0021, 0.0138], ["C", 0.6691, 0.1715, 0.0139], ["C", 0.8335, 0.5024, 0.0138], ["C", 0.0028, 0.8358, 0.014], ["C", 0.999, 0.3344, 0.015], ["Si", 0.1667, 0.6669, 0.0556], ["Si", 0.3339, 0.0012, 0.0556], ["Si", 0.1671, 0.1668, 0.0554], ["Si", 0.3342, 0.5015, 0.0558], ["Si", 0.5004, 0.834, 0.0557], ["Si", 0.4999, 0.3345, 0.0553], ["Si", 0.6671, 0.6672, 0.0548], ["Si", 0.8333, 0.0001, 0.0555], ["Si", 0.667, 0.1674, 0.0557], ["Si", 0.8331, 0.5005, 0.0557], ["Si", 0.0002, 0.8335, 0.0557], ["Si", 0.9995, 0.3332, 0.0562], ["C", 0.1667, 0.5, 0.0693], ["C", 0.3333, 0.8333, 0.0693], ["C", 0.1667, 1.0, 0.0693], ["C", 0.3333, 0.3333, 0.0693], ["C", 0.5, 0.6667, 0.0693], ["C", 0.5, 0.1667, 0.0693], ["C", 0.6667, 0.5, 0.0693], ["C", 0.8333, 0.8333, 0.0693], ["C", 0.6667, 1.0, 0.0693], ["C", 0.8333, 0.3333, 0.0693], ["C", 0.0, 0.6667, 0.0693], ["C", 0.0, 0.1667, 0.0693], ["Si", 0.1667, 0.5, 0.1111], ["Si", 0.3333, 0.8333, 0.1111], ["Si", 0.1667, 1.0, 0.1111], ["Si", 0.3333, 0.3333, 0.1111], ["Si", 0.5, 0.6667, 0.1111], ["Si", 0.5, 0.1667, 0.1111], ["Si", 0.6667, 0.5, 0.1111], ["Si", 0.8333, 0.8333, 0.1111], ["Si", 0.6667, 1.0, 0.1111], ["Si", 0.8333, 0.3333, 0.1111], ["Si", 0.0, 0.6667, 0.1111], ["Si", 0.0, 0.1667, 0.1111], ["C", 0.1667, 0.6667, 0.125], ["C", 0.3333, 0.0, 0.125], ["C", 0.1667, 0.1667, 0.125], ["C", 0.3333, 0.5, 0.125], ["C", 0.5, 0.8333, 0.125], ["C", 0.5, 0.3333, 0.125], ["C", 0.6667, 0.6667, 0.125], ["C", 0.8333, 0.0, 0.125], ["C", 0.6667, 0.1667, 0.125], ["C", 0.8333, 0.5, 0.125], ["C", 0.0, 0.8333, 0.125], ["C", 0.0, 0.3333, 0.125], ["Si", 0.1667, 0.6667, 0.1667], ["Si", 0.3333, 0.0, 0.1667], ["Si", 0.1667, 0.1667, 0.1667], ["Si", 0.3333, 0.5, 0.1667], ["Si", 0.5, 0.8333, 0.1667], ["Si", 0.5, 0.3333, 0.1667], ["Si", 0.6667, 0.6667, 0.1667], ["Si", 0.8333, 0.0, 0.1667], ["Si", 0.6667, 0.1667, 0.1667], ["Si", 0.8333, 0.5, 0.1667], ["Si", 0.0, 0.8333, 0.1667], ["Si", 0.0, 0.3333, 0.1667], ["C", 1.0, 0.5, 0.1804], ["C", 0.1667, 0.8333, 0.1804], ["C", 0.0, 0.0, 0.1804], ["C", 0.1667, 0.3333, 0.1804], ["C", 0.3333, 0.6667, 0.1804], ["C", 0.3333, 0.1667, 0.1804], ["C", 0.5, 0.5, 0.1804], ["C", 0.6667, 0.8333, 0.1804], ["C", 0.5, 1.0, 0.1804], ["C", 0.6667, 0.3333, 0.1804], ["C", 0.8333, 0.6667, 0.1804], ["C", 0.8333, 0.1667, 0.1804], ["Si", 1.0, 0.5, 0.2222], ["Si", 0.1667, 0.8333, 0.2222], ["Si", 0.0, 0.0, 0.2222], ["Si", 0.1667, 0.3333, 0.2222], ["Si", 0.3333, 0.6667, 0.2222], ["Si", 0.3333, 0.1667, 0.2222], ["Si", 0.5, 0.5, 0.2222], ["Si", 0.6667, 0.8333, 0.2222], ["Si", 0.5, 1.0, 0.2222], ["Si", 0.6667, 0.3333, 0.2222], ["Si", 0.8333, 0.6667, 0.2222], ["Si", 0.8333, 0.1667, 0.2222], ["C", 0.1667, 0.6667, 0.2362], ["C", 0.3333, 0.0, 0.2362], ["C", 0.1667, 0.1667, 0.2362], ["C", 0.3333, 0.5, 0.2362], ["C", 0.5, 0.8333, 0.2362], ["C", 0.5, 0.3333, 0.2362], ["C", 0.6667, 0.6667, 0.2362], ["C", 0.8333, 0.0, 0.2362], ["C", 0.6667, 0.1667, 0.2362], ["C", 0.8333, 0.5, 0.2362], ["C", 0.0, 0.8333, 0.2362], ["C", 0.0, 0.3333, 0.2362], ["H", 0.1667, 0.6667, 0.2598], ["H", 0.3333, 0.0, 0.2598], ["H", 0.1667, 0.1667, 0.2598], ["H", 0.3333, 0.5, 0.2598], ["H", 0.5, 0.8333, 0.2598], ["H", 0.5, 0.3333, 0.2598], ["H", 0.6667, 0.6667, 0.2598], ["H", 0.8333, 0.0, 0.2598], ["H", 0.6667, 0.1667, 0.2598], ["H", 0.8333, 0.5, 0.2598], ["H", 0.0, 0.8333, 0.2598], ["H", 0.0, 0.3333, 0.2598], ["Ga", 0.1146, 0.9365, 0.8691], ["O", 0.6507, 0.699, 0.6898], ["O", 0.7409, 0.84, 0.8556], ["Ga", 0.9072, 0.1098, 0.7744], ["Ga", 0.629, 0.8438, 0.8875], ["Ga", 0.7898, 0.3249, 0.8877], ["Sc", 0.305, 0.3425, 0.9337], ["O", 0.7165, 0.2018, 0.6919], ["O", 0.653, 0.1659, 0.9155], ["O", 0.7655, 0.3603, 0.7449], ["Sc", 0.8625, 0.2701, 0.7243], ["O", 0.0193, 0.6454, 0.7955], ["O", 0.1722, 0.7096, 0.9136], ["O", 0.2209, 0.6498, 0.8516], ["Sc", 0.6804, 0.0237, 0.6694], ["O", 0.1793, 0.8464, 0.9644], ["O", 0.7775, 0.6712, 0.8008], ["Sc", 0.9976, 0.844, 0.796], ["O", 0.5066, 0.3829, 0.6997], ["O", 0.7835, 0.9942, 0.9092], ["Ga", 0.6865, 0.4191, 0.7136], ["Ga", 0.2256, 0.7656, 0.7751], ["O", 0.3107, 0.0221, 0.8605], ["Ga", 0.8716, 0.3149, 0.8244], ["O", 0.3091, 0.5186, 0.9153], ["O", 0.9703, 0.3006, 0.7927], ["Ga", 0.4775, 0.6664, 0.9384], ["Ga", 0.0018, 0.3018, 0.9424], ["O", 0.6055, 0.6705, 0.9069], ["O", 0.6556, 0.8437, 0.9636], ["Ga", 0.0496, 0.6338, 0.8358], ["O", 0.3496, 0.4437, 0.7691], ["O", 0.8581, 0.0163, 0.6842], ["Ga", 0.3968, 0.7845, 0.8356], ["O", 0.1716, 0.843, 0.6422], ["Ga", 0.9725, 0.0474, 0.9029], ["O", 0.4737, 0.3359, 0.9132], ["O", 0.8497, 0.4957, 0.6899], ["O", 0.2944, 0.9799, 0.694], ["O", 0.4999, 0.6953, 0.8193], ["O", 0.5166, 0.9104, 0.8648], ["Sc", 0.8018, 0.5159, 0.775], ["Ga", 0.9902, 0.6655, 0.6699], ["O", 0.3395, 0.8823, 0.8097], ["O", 0.3502, 0.1911, 0.9629], ["O", 0.3574, 0.6823, 0.6423], ["O", 0.3703, 0.1596, 0.7502], ["Ga", 0.8754, 0.025, 0.8399], ["O", 0.0112, 0.0067, 0.641], ["O", 0.2473, 0.6089, 0.7848], ["O", 0.1666, 0.0389, 0.8047], ["O", 0.4339, 0.2447, 0.8133], ["O", 0.4786, 0.5129, 0.9627], ["Ga", 0.026, 0.1815, 0.6672], ["Ga", 0.2915, 0.9839, 0.7341], ["O", 0.5206, 0.8828, 0.6965], ["Ga", 0.3288, 0.0469, 0.8196], ["O", 0.0226, 0.7896, 0.8429], ["O", 0.0926, 0.2192, 0.9196], ["O", 0.333, 0.1633, 0.6421], ["Ga", 0.3684, 0.3144, 0.6695], ["Ga", 0.829, 0.8314, 0.6706], ["Sc", 0.3397, 0.844, 0.6715], ["O", 0.0932, 0.2052, 0.76], ["O", 0.0001, 0.3291, 0.6856], ["Ga", 0.4318, 0.6344, 0.7812], ["O", 0.1588, 0.6699, 0.688], ["Ga", 0.3264, 0.8411, 0.9358], ["O", 0.7473, 0.3769, 0.81], ["Ga", 0.4826, 0.0557, 0.8817], ["Ga", 0.6133, 0.5074, 0.8953], ["O", 0.342, 0.6944, 0.9643], ["Ga", 0.667, 0.0132, 0.9398], ["Ga", 0.1597, 0.9996, 0.6697], ["O", 0.0331, 0.0583, 0.8638], ["O", 0.6153, 0.2427, 0.865], ["Sc", 0.2841, 0.2237, 0.7768], ["O", 0.6761, 0.3327, 0.6409], ["O", 0.5051, 0.9896, 0.6415], ["O", 0.0318, 0.9063, 0.9076], ["O", 0.8825, 0.9726, 0.8017], ["O", 0.511, 0.0153, 0.9647], ["O", 0.3908, 0.8905, 0.7499], ["O", 0.4794, 0.4872, 0.6427], ["Ga", 0.1626, 0.504, 0.6974], ["O", 0.6651, 0.8305, 0.6417], ["O", 0.1634, 0.3511, 0.9667], ["Ga", 0.1465, 0.4084, 0.7676], ["O", 0.6145, 0.5142, 0.8535], ["O", 0.9969, 0.9849, 0.9642], ["O", 0.5023, 0.8433, 0.9202], ["O", 0.9898, 0.5103, 0.6412], ["O", 0.0768, 0.4513, 0.7354], ["O", 0.8358, 0.1646, 0.9638], ["Ga", 0.5976, 0.3491, 0.8343], ["Ga", 0.5655, 0.9087, 0.7367], ["O", 0.9934, 0.8328, 0.6865], ["O", 0.9817, 0.4759, 0.9649], ["O", 0.7556, 0.0681, 0.7484], ["O", 0.8683, 0.6694, 0.9622], ["O", 0.6851, 0.5481, 0.7434], ["O", 0.3738, 0.0205, 0.9168], ["O", 0.1289, 0.8537, 0.7585], ["O", 0.6682, 0.3441, 0.9634], ["O", 0.8441, 0.684, 0.6423], ["O", 0.7757, 0.4883, 0.9062], ["Ga", 0.0263, 0.8495, 0.9453], ["O", 0.1665, 0.325, 0.641], ["Ga", 0.6691, 0.6841, 0.8299], ["Ga", 0.8392, 0.4906, 0.9437], ["Ga", 0.4937, 0.6504, 0.6639], ["O", 0.8288, 0.1627, 0.8488], ["O", 0.5512, 0.7388, 0.7514], ["Sc", 0.1581, 0.5498, 0.8931], ["Sc", 0.5314, 0.569, 0.7228], ["Ga", 0.5029, 0.1974, 0.9365], ["O", 0.1858, 0.1779, 0.6862], ["Ga", 0.8326, 0.3477, 0.6625], ["O", 0.9416, 0.4551, 0.8559], ["O", 0.8397, 0.1807, 0.64], ["O", 0.9558, 0.3845, 0.9117], ["O", 0.3518, 0.5349, 0.6946]]}, "structure_after_r2scan": {"lattice_angstrom": [[9.228, 5.328, 0.0], [-9.228, 5.328, 0.0], [0.0, 0.0, 45.319]], "sites_fractional": [["Si", 0.9985, 0.5016, 0.6046], ["Si", 0.167, 0.8341, 0.605], ["Si", 0.0024, 0.0, 0.604], ["Si", 0.1656, 0.3308, 0.605], ["Si", 0.3366, 0.6669, 0.6051], ["Si", 0.333, 0.1648, 0.6054], ["Si", 0.4961, 0.4947, 0.6051], ["Si", 0.6659, 0.8316, 0.6043], ["Si", 0.5007, 0.9983, 0.605], ["Si", 0.6681, 0.332, 0.6052], ["Si", 0.8335, 0.6666, 0.6057], ["Si", 0.8334, 0.1676, 0.6032], ["C", 0.1686, 0.6674, 0.592], ["C", 0.334, 0.9994, 0.5914], ["C", 0.1677, 0.166, 0.5905], ["C", 0.3323, 0.4988, 0.5912], ["C", 0.5009, 0.8326, 0.5905], ["C", 0.4997, 0.3314, 0.5917], ["C", 0.6648, 0.6637, 0.5919], ["C", 0.8338, 0.9989, 0.5911], ["C", 0.6656, 0.1647, 0.5904], ["C", 0.8328, 0.5011, 0.5907], ["C", 0.0003, 0.8325, 0.5909], ["C", 0.0008, 0.335, 0.5909], ["Si", 0.1671, 0.6668, 0.5496], ["Si", 0.3334, 0.0, 0.5495], ["Si", 0.167, 0.1665, 0.5492], ["Si", 0.333, 0.4998, 0.5494], ["Si", 0.5002, 0.8332, 0.5492], ["Si", 0.4998, 0.3329, 0.5496], ["Si", 0.6661, 0.6656, 0.5496], ["Si", 0.8332, 0.9996, 0.5492], ["Si", 0.6661, 0.1661, 0.5492], ["Si", 0.833, 0.5003, 0.5494], ["Si", 0.0002, 0.833, 0.5493], ["Si", 0.0002, 0.3339, 0.5493], ["C", 0.1667, 0.5, 0.5354], ["C", 0.3333, 0.8333, 0.5354], ["C", 0.1667, 1.0, 0.5354], ["C", 0.3333, 0.3333, 0.5354], ["C", 0.5, 0.6667, 0.5354], ["C", 0.5, 0.1667, 0.5354], ["C", 0.6667, 0.5, 0.5354], ["C", 0.8333, 0.8333, 0.5354], ["C", 0.6667, 1.0, 0.5354], ["C", 0.8333, 0.3333, 0.5354], ["C", 0.0, 0.6667, 0.5354], ["C", 0.0, 0.1667, 0.5354], ["Si", 0.1667, 0.5, 0.4936], ["Si", 0.3333, 0.8333, 0.4936], ["Si", 0.1667, 1.0, 0.4936], ["Si", 0.3333, 0.3333, 0.4936], ["Si", 0.5, 0.6667, 0.4936], ["Si", 0.5, 0.1667, 0.4936], ["Si", 0.6667, 0.5, 0.4936], ["Si", 0.8333, 0.8333, 0.4936], ["Si", 0.6667, 1.0, 0.4936], ["Si", 0.8333, 0.3333, 0.4936], ["Si", 0.0, 0.6667, 0.4936], ["Si", 0.0, 0.1667, 0.4936], ["C", 0.1667, 0.6667, 0.4797], ["C", 0.3333, 0.0, 0.4797], ["C", 0.1667, 0.1667, 0.4797], ["C", 0.3333, 0.5, 0.4797], ["C", 0.5, 0.8333, 0.4797], ["C", 0.5, 0.3333, 0.4797], ["C", 0.6667, 0.6667, 0.4797], ["C", 0.8333, 0.0, 0.4797], ["C", 0.6667, 0.1667, 0.4797], ["C", 0.8333, 0.5, 0.4797], ["C", 0.0, 0.8333, 0.4797], ["C", 0.0, 0.3333, 0.4797], ["Si", 0.1667, 0.6667, 0.438], ["Si", 0.3333, 0.0, 0.438], ["Si", 0.1667, 0.1667, 0.438], ["Si", 0.3333, 0.5, 0.438], ["Si", 0.5, 0.8333, 0.438], ["Si", 0.5, 0.3333, 0.438], ["Si", 0.6667, 0.6667, 0.438], ["Si", 0.8333, 0.0, 0.438], ["Si", 0.6667, 0.1667, 0.438], ["Si", 0.8333, 0.5, 0.438], ["Si", 0.0, 0.8333, 0.438], ["Si", 0.0, 0.3333, 0.438], ["C", 1.0, 0.5, 0.4243], ["C", 0.1667, 0.8333, 0.4243], ["C", 0.0, 0.0, 0.4243], ["C", 0.1667, 0.3333, 0.4243], ["C", 0.3333, 0.6667, 0.4243], ["C", 0.3333, 0.1667, 0.4243], ["C", 0.5, 0.5, 0.4243], ["C", 0.6667, 0.8333, 0.4243], ["C", 0.5, 1.0, 0.4243], ["C", 0.6667, 0.3333, 0.4243], ["C", 0.8333, 0.6667, 0.4243], ["C", 0.8333, 0.1667, 0.4243], ["Si", 1.0, 0.5, 0.3825], ["Si", 0.1667, 0.8333, 0.3825], ["Si", 0.0, 0.0, 0.3825], ["Si", 0.1667, 0.3333, 0.3825], ["Si", 0.3333, 0.6667, 0.3825], ["Si", 0.3333, 0.1667, 0.3825], ["Si", 0.5, 0.5, 0.3825], ["Si", 0.6667, 0.8333, 0.3825], ["Si", 0.5, 1.0, 0.3825], ["Si", 0.6667, 0.3333, 0.3825], ["Si", 0.8333, 0.6667, 0.3825], ["Si", 0.8333, 0.1667, 0.3825], ["C", 0.1667, 0.6667, 0.3685], ["C", 0.3333, 0.0, 0.3685], ["C", 0.1667, 0.1667, 0.3685], ["C", 0.3333, 0.5, 0.3685], ["C", 0.5, 0.8333, 0.3685], ["C", 0.5, 0.3333, 0.3685], ["C", 0.6667, 0.6667, 0.3685], ["C", 0.8333, 0.0, 0.3685], ["C", 0.6667, 0.1667, 0.3685], ["C", 0.8333, 0.5, 0.3685], ["C", 0.0, 0.8333, 0.3685], ["C", 0.0, 0.3333, 0.3685], ["H", 0.1667, 0.6667, 0.3449], ["H", 0.3333, 0.0, 0.3449], ["H", 0.1667, 0.1667, 0.3449], ["H", 0.3333, 0.5, 0.3449], ["H", 0.5, 0.8333, 0.3449], ["H", 0.5, 0.3333, 0.3449], ["H", 0.6667, 0.6667, 0.3449], ["H", 0.8333, 0.0, 0.3449], ["H", 0.6667, 0.1667, 0.3449], ["H", 0.8333, 0.5, 0.3449], ["H", 0.0, 0.8333, 0.3449], ["H", 0.0, 0.3333, 0.3449], ["Si", 0.9968, 0.4958, 0.0002], ["Si", 0.1695, 0.8346, 0.0008], ["Si", 0.999, 0.9982, 0.9997], ["Si", 0.1654, 0.3356, 0.0018], ["Si", 0.3333, 0.6702, 1.0], ["Si", 0.3341, 0.1689, 0.999], ["Si", 0.4959, 0.5016, 0.9987], ["Si", 0.6651, 0.8346, 0.9991], ["Si", 0.5012, 0.001, 0.0007], ["Si", 0.6637, 0.3332, 0.0003], ["Si", 0.8364, 0.6667, 0.9997], ["Si", 0.8329, 0.1646, 0.0005], ["C", 0.1642, 0.665, 0.0134], ["C", 0.3346, 0.0022, 0.0136], ["C", 0.1664, 0.1667, 0.0132], ["C", 0.3329, 0.5029, 0.0141], ["C", 0.5, 0.8345, 0.0144], ["C", 0.4989, 0.3357, 0.0133], ["C", 0.6676, 0.667, 0.0118], ["C", 0.8328, 0.999, 0.0136], ["C", 0.6675, 0.1682, 0.0137], ["C", 0.8317, 0.4994, 0.0136], ["C", 0.001, 0.8327, 0.0138], ["C", 0.9975, 0.3318, 0.0145], ["Si", 0.1662, 0.6661, 0.0554], ["Si", 0.3336, 0.0005, 0.0555], ["Si", 0.1668, 0.1664, 0.0553], ["Si", 0.3336, 0.5008, 0.0556], ["Si", 0.5001, 0.8335, 0.0556], ["Si", 0.4995, 0.3339, 0.0552], ["Si", 0.6667, 0.6665, 0.0548], ["Si", 0.8331, 0.9997, 0.0554], ["Si", 0.6669, 0.1668, 0.0556], ["Si", 0.8328, 0.4999, 0.0555], ["Si", 0.9999, 0.833, 0.0556], ["Si", 0.9992, 0.3328, 0.0559], ["C", 0.1667, 0.5, 0.0693], ["C", 0.3333, 0.8333, 0.0693], ["C", 0.1667, 1.0, 0.0693], ["C", 0.3333, 0.3333, 0.0693], ["C", 0.5, 0.6667, 0.0693], ["C", 0.5, 0.1667, 0.0693], ["C", 0.6667, 0.5, 0.0693], ["C", 0.8333, 0.8333, 0.0693], ["C", 0.6667, 1.0, 0.0693], ["C", 0.8333, 0.3333, 0.0693], ["C", 0.0, 0.6667, 0.0693], ["C", 0.0, 0.1667, 0.0693], ["Si", 0.1667, 0.5, 0.1111], ["Si", 0.3333, 0.8333, 0.1111], ["Si", 0.1667, 1.0, 0.1111], ["Si", 0.3333, 0.3333, 0.1111], ["Si", 0.5, 0.6667, 0.1111], ["Si", 0.5, 0.1667, 0.1111], ["Si", 0.6667, 0.5, 0.1111], ["Si", 0.8333, 0.8333, 0.1111], ["Si", 0.6667, 1.0, 0.1111], ["Si", 0.8333, 0.3333, 0.1111], ["Si", 0.0, 0.6667, 0.1111], ["Si", 0.0, 0.1667, 0.1111], ["C", 0.1667, 0.6667, 0.125], ["C", 0.3333, 0.0, 0.125], ["C", 0.1667, 0.1667, 0.125], ["C", 0.3333, 0.5, 0.125], ["C", 0.5, 0.8333, 0.125], ["C", 0.5, 0.3333, 0.125], ["C", 0.6667, 0.6667, 0.125], ["C", 0.8333, 0.0, 0.125], ["C", 0.6667, 0.1667, 0.125], ["C", 0.8333, 0.5, 0.125], ["C", 0.0, 0.8333, 0.125], ["C", 0.0, 0.3333, 0.125], ["Si", 0.1667, 0.6667, 0.1667], ["Si", 0.3333, 0.0, 0.1667], ["Si", 0.1667, 0.1667, 0.1667], ["Si", 0.3333, 0.5, 0.1667], ["Si", 0.5, 0.8333, 0.1667], ["Si", 0.5, 0.3333, 0.1667], ["Si", 0.6667, 0.6667, 0.1667], ["Si", 0.8333, 0.0, 0.1667], ["Si", 0.6667, 0.1667, 0.1667], ["Si", 0.8333, 0.5, 0.1667], ["Si", 0.0, 0.8333, 0.1667], ["Si", 0.0, 0.3333, 0.1667], ["C", 1.0, 0.5, 0.1804], ["C", 0.1667, 0.8333, 0.1804], ["C", 0.0, 0.0, 0.1804], ["C", 0.1667, 0.3333, 0.1804], ["C", 0.3333, 0.6667, 0.1804], ["C", 0.3333, 0.1667, 0.1804], ["C", 0.5, 0.5, 0.1804], ["C", 0.6667, 0.8333, 0.1804], ["C", 0.5, 1.0, 0.1804], ["C", 0.6667, 0.3333, 0.1804], ["C", 0.8333, 0.6667, 0.1804], ["C", 0.8333, 0.1667, 0.1804], ["Si", 1.0, 0.5, 0.2222], ["Si", 0.1667, 0.8333, 0.2222], ["Si", 0.0, 0.0, 0.2222], ["Si", 0.1667, 0.3333, 0.2222], ["Si", 0.3333, 0.6667, 0.2222], ["Si", 0.3333, 0.1667, 0.2222], ["Si", 0.5, 0.5, 0.2222], ["Si", 0.6667, 0.8333, 0.2222], ["Si", 0.5, 1.0, 0.2222], ["Si", 0.6667, 0.3333, 0.2222], ["Si", 0.8333, 0.6667, 0.2222], ["Si", 0.8333, 0.1667, 0.2222], ["C", 0.1667, 0.6667, 0.2362], ["C", 0.3333, 0.0, 0.2362], ["C", 0.1667, 0.1667, 0.2362], ["C", 0.3333, 0.5, 0.2362], ["C", 0.5, 0.8333, 0.2362], ["C", 0.5, 0.3333, 0.2362], ["C", 0.6667, 0.6667, 0.2362], ["C", 0.8333, 0.0, 0.2362], ["C", 0.6667, 0.1667, 0.2362], ["C", 0.8333, 0.5, 0.2362], ["C", 0.0, 0.8333, 0.2362], ["C", 0.0, 0.3333, 0.2362], ["H", 0.1667, 0.6667, 0.2598], ["H", 0.3333, 0.0, 0.2598], ["H", 0.1667, 0.1667, 0.2598], ["H", 0.3333, 0.5, 0.2598], ["H", 0.5, 0.8333, 0.2598], ["H", 0.5, 0.3333, 0.2598], ["H", 0.6667, 0.6667, 0.2598], ["H", 0.8333, 0.0, 0.2598], ["H", 0.6667, 0.1667, 0.2598], ["H", 0.8333, 0.5, 0.2598], ["H", 0.0, 0.8333, 0.2598], ["H", 0.0, 0.3333, 0.2598], ["Ga", 0.0951, 0.9059, 0.8689], ["O", 0.6475, 0.6902, 0.689], ["O", 0.7246, 0.8131, 0.855], ["Ga", 0.8856, 0.0792, 0.7737], ["Ga", 0.6206, 0.828, 0.8871], ["Ga", 0.7794, 0.3084, 0.8884], ["Sc", 0.3009, 0.329, 0.934], ["O", 0.7097, 0.1944, 0.6913], ["O", 0.6516, 0.1562, 0.9165], ["O", 0.7567, 0.3363, 0.7435], ["Sc", 0.8558, 0.2455, 0.7234], ["O", 0.9984, 0.6131, 0.7953], ["O", 0.1705, 0.6995, 0.9128], ["O", 0.2007, 0.6199, 0.851], ["Sc", 0.6726, 0.0152, 0.6685], ["O", 0.1753, 0.8396, 0.964], ["O", 0.7547, 0.6391, 0.8004], ["Sc", 0.9765, 0.8111, 0.7954], ["O", 0.5006, 0.3678, 0.6978], ["O", 0.7764, 0.9814, 0.908], ["Ga", 0.6772, 0.3934, 0.7118], ["Ga", 0.2075, 0.7362, 0.7743], ["O", 0.2909, 0.9887, 0.8602], ["Ga", 0.843, 0.2801, 0.8232], ["O", 0.3069, 0.5062, 0.9152], ["O", 0.9446, 0.2713, 0.7911], ["Ga", 0.4737, 0.6552, 0.9384], ["Ga", 0.9977, 0.2887, 0.9415], ["O", 0.599, 0.6555, 0.9066], ["O", 0.6542, 0.8375, 0.9633], ["Ga", 0.0273, 0.6019, 0.8356], ["O", 0.3275, 0.4101, 0.7717], ["O", 0.8504, 0.0084, 0.6838], ["Ga", 0.3779, 0.756, 0.8353], ["O", 0.169, 0.8383, 0.6417], ["Ga", 0.9654, 0.0329, 0.9023], ["O", 0.468, 0.3209, 0.9132], ["O", 0.8441, 0.4869, 0.6892], ["O", 0.2872, 0.9681, 0.6938], ["O", 0.4815, 0.6677, 0.8191], ["O", 0.499, 0.8843, 0.8643], ["Sc", 0.7816, 0.4827, 0.7742], ["Ga", 0.9844, 0.6567, 0.6697], ["O", 0.3227, 0.8534, 0.8088], ["O", 0.3458, 0.1815, 0.9628], ["O", 0.3538, 0.6776, 0.6417], ["O", 0.3495, 0.1276, 0.7511], ["Ga", 0.8605, 0.9947, 0.8387], ["O", 0.0063, 0.0018, 0.6406], ["O", 0.2298, 0.5809, 0.7841], ["O", 0.1453, 0.0042, 0.8045], ["O", 0.4112, 0.2131, 0.8144], ["O", 0.476, 0.5046, 0.9625], ["Ga", 0.0187, 0.1715, 0.6659], ["Ga", 0.2707, 0.9548, 0.7336], ["O", 0.512, 0.8641, 0.6951], ["Ga", 0.3086, 0.0151, 0.8194], ["O", 0.0024, 0.7589, 0.8427], ["O", 0.0889, 0.2052, 0.9186], ["O", 0.3274, 0.1595, 0.6419], ["Ga", 0.3557, 0.3134, 0.6685], ["Ga", 0.826, 0.825, 0.6699], ["Sc", 0.3316, 0.8333, 0.6703], ["O", 0.0725, 0.1742, 0.76], ["O", 0.9924, 0.3191, 0.6844], ["Ga", 0.4132, 0.6033, 0.781], ["O", 0.1543, 0.6574, 0.6878], ["Ga", 0.3207, 0.8289, 0.936], ["O", 0.716, 0.3374, 0.8084], ["Ga", 0.4653, 0.0307, 0.8809], ["Ga", 0.606, 0.4916, 0.8954], ["O", 0.3387, 0.6863, 0.9639], ["Ga", 0.6641, 0.0025, 0.9396], ["Ga", 0.1583, 0.9951, 0.669], ["O", 0.0183, 0.0319, 0.8629], ["O", 0.6011, 0.2169, 0.8654], ["Sc", 0.2627, 0.1926, 0.7774], ["O", 0.6757, 0.327, 0.6404], ["O", 0.4999, 0.9841, 0.6411], ["O", 0.0183, 0.8869, 0.9075], ["O", 0.8639, 0.9408, 0.8004], ["O", 0.5076, 0.0089, 0.9643], ["O", 0.3682, 0.8568, 0.7479], ["O", 0.4783, 0.4858, 0.6419], ["Ga", 0.157, 0.4904, 0.6971], ["O", 0.6622, 0.8269, 0.6413], ["O", 0.159, 0.343, 0.9659], ["Ga", 0.1278, 0.3782, 0.7682], ["O", 0.5974, 0.4872, 0.8537], ["O", 0.9951, 0.9806, 0.964], ["O", 0.4982, 0.8321, 0.92], ["O", 0.9875, 0.5065, 0.6408], ["O", 0.0697, 0.4255, 0.7347], ["O", 0.8333, 0.1569, 0.9634], ["Ga", 0.5769, 0.3195, 0.8347], ["Ga", 0.547, 0.8798, 0.7356], ["O", 0.9908, 0.8267, 0.6859], ["O", 0.976, 0.4706, 0.9639], ["O", 0.7372, 0.0378, 0.7469], ["O", 0.8622, 0.664, 0.9621], ["O", 0.6767, 0.525, 0.7419], ["O", 0.3682, 0.0076, 0.9166], ["O", 0.1086, 0.8228, 0.7581], ["O", 0.6627, 0.338, 0.9634], ["O", 0.8411, 0.6795, 0.6419], ["O", 0.7706, 0.475, 0.9061], ["Ga", 0.0211, 0.8425, 0.9458], ["O", 0.1652, 0.3197, 0.6408], ["Ga", 0.6498, 0.6553, 0.8298], ["Ga", 0.8308, 0.4848, 0.9443], ["Ga", 0.4913, 0.6474, 0.6631], ["O", 0.8055, 0.1261, 0.846], ["O", 0.5282, 0.7072, 0.7504], ["Sc", 0.1551, 0.5356, 0.8938], ["Sc", 0.5301, 0.5529, 0.7206], ["Ga", 0.4985, 0.1826, 0.937], ["O", 0.177, 0.1694, 0.6858], ["Ga", 0.8317, 0.342, 0.6618], ["O", 0.9111, 0.4214, 0.854], ["O", 0.8359, 0.1726, 0.6396], ["O", 0.9551, 0.3679, 0.9097], ["O", 0.345, 0.5146, 0.6925]]}, "definitions": "The barrier for holes is the channel's valence edge less the insulator's, and that for electrons is the insulator's conduction edge less the channel's. By our own rule, the glass's valence edge passes over one filled level for every 20 anions, which in oxides usually puts it 0.2 to 0.7 eV under the highest, and with nitrogen can put it further. Its conduction edge passes over up to as many empty levels that are spread over fewer than ten atoms.", "run_times": ["r²SCAN and HSE06 on the channel's crystal (8 atoms): 8 s on 16 vCPUs (Intel Xeon).", "melt, quench and vibrations of the glass with PET-MAD, 6 runs (125 atoms): 1,047 to 1,181 s each on 4 vCPUs (Intel Xeon).", "r²SCAN relaxation of the glass in the DFT code, 6 runs (125 atoms): 151 to 430 s each on 16 vCPUs (AMD EPYC, Intel Xeon).", "levels of the glass in the DFT code, once with HSE06 and twice with dielectric-dependent PBE0, 6 runs (125 atoms): 502 to 1,189 s each on 16 vCPUs (AMD EPYC, Intel Xeon).", "melt and quench of the insulator on the channel with PET-MAD, 10 runs (290 atoms): 743 to 1,878 s each on 16 vCPUs (AMD EPYC, Intel Xeon).", "r²SCAN relaxation of the stack in the DFT code, 10 runs (386 atoms): 214 to 629 s each on 16 vCPUs (AMD EPYC, Intel Xeon)."]}